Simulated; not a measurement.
{"formula": "CoCrSe4", "space_group": "P2/m", "property": "electric field gradients and quadrupole couplings", "method": {"name": "r²SCAN+rVV10", "program": "dft", "known_error": "In our tests on 74 crystals, none a known magnet or with a U, 83 quadrupole couplings lay typically 10% from the measured ones, but small ones can be far off, and in four salts with nearly degenerate d orbitals Fe's Mössbauer splittings were mostly 1.6 to 3 times too large."}, "notes": ["The gradients are for atoms at rest. Vzz is the tensor's principal value of largest size. A coupling is the size of eQVzz/h, for the isotope's tabulated quadrupole moment Q (Stone, IAEA, INDC(NDS)-0833, 2021). A site's number counts its element's sites in the structure's order.", "The gradients are those of the magnetic state, whose order, uneven filling of the orbitals or slight distortion can give a site a gradient or an asymmetry that the structure's symmetry forbids. Where it makes a site's atoms differ, the largest is given. An NQR line leaves out the hyperfine field of that order, which would split it.", "The remaining notes are on the crystal's structure and ground state.", "Without a U, r²SCAN+rVV10 can turn an insulating sulfide or selenide with moments into a metal, as r²SCAN did GaV₄S₈ in our tests, though most such metals had no gap in HSE06 either.", "r²SCAN+rVV10 can give a metal moments that are too large, or that the real one lacks, and can choose the wrong order."], "caution": "Some of these results are doubtful; see the notes after them.", "values": {"sites": {"Co": {"Vzz_1e21_V_per_m2": 2.13, "asymmetry": 0.72, "Vzz_axis": "towards a neighbouring Se", "isotope": "59Co", "quadrupole_coupling_size_MHz": 21.6, "highest_NQR_line_MHz": 4.38}, "Cr": {"Vzz_1e21_V_per_m2": -0.63, "asymmetry": 0.74, "isotope": "53Cr", "quadrupole_coupling_size_MHz": 2.28, "highest_NQR_line_MHz": 1.24}, "Se1": {"Vzz_1e21_V_per_m2": 12.1, "asymmetry": 0.43}, "Se2": {"Vzz_1e21_V_per_m2": -8.12, "asymmetry": 0.27}}}, "structure": {"cell": {"a": 5.473, "b": 3.491, "c": 5.981, "beta": 89.74}, "sites": [["Co", "1a", 0, 0, 0], ["Cr", "1f", 0, 0.5, 0.5], ["Se", "2m", 0.2572, 0, 0.6739], ["Se", "2n", 0.2408, 0.5, 0.1506]], "relaxed_in": "r²SCAN+rVV10", "starting_structure": "a calculated one from the Alexandria database"}, "ground_state": {"method": "r²SCAN+rVV10", "program": "dft", "energy_above_hull_meV_per_atom": 82, "magnetic_order": "ferromagnetic"}, "notes_on_the_results": {"notes": ["By Löwdin's projections, Co's d orbitals hold 7.80 electrons, and dxy + dx²−y² − (dxz + dyz)/2 − dz² is +0.03, with z along the axis of Vzz. These counts move charge from anions to cations, so they compare only between sites with like neighbours, and to about 0.03 electron. A positive imbalance makes Vzz more positive, but uneven p orbitals, which aren't counted, often outweigh it.", "At Cr, Se1 and Se2, a coarser mesh of k-points may change the gradient by up to a quarter, or by 0.04 × 10²¹ V/m² where it is small."]}, "run_times": {"this_property": ["r²SCAN+rVV10 single point with electric field gradients, 2 runs (6 atoms, spin-polarised): 95 s (1,620 k-points) and 1.7 min (3,366 k-points) on 16 vCPUs.", "r²SCAN+rVV10 single point (6 atoms, 960 k-points, spin-polarised): 36 s on 16 vCPUs (AMD EPYC).", "Together these used 62 vCPU-minutes."]}}